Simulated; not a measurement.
{"formula": "Ni2TiGa", "space_group": "Fm-3m", "property": "relaxed structure and ground state", "method": {"name": "BLYP", "program": "dft", "in_general": "The crystal is relaxed with density functional theory in a plane-wave PAW code, using BLYP, a GGA functional, with spin. DFT starts from a learned potential's guess (PET-MAD or PET-OMat) where that lies near the starting structure, and from the starting structure too where the guess goes far. A few collinear magnetic orders are tried wherever a moment survives, and the relaxation keeps the starting symmetry unless such an order lowers it. All this is at 0 K, for perfectly ordered crystals, without zero-point energy, spin–orbit coupling, a Hubbard U or long-range dispersion forces."}, "values": {"volume_Å3_per_atom": 13.35, "density_g_per_cm3": 7.3, "formation_energy_eV_per_atom": -0.465, "band_gap_eV": 0.0, "magnetic_order": "none"}, "structure": {"cell": {"a": 5.978}, "sites": [["Ni", "8c", 0.25, 0.25, 0.25], ["Ti", "4a", 0, 0, 0], ["Ga", "4b", 0.5, 0.5, 0.5]], "relaxed_in": "BLYP", "starting_structure": "a measured one from the Crystallography Open Database", "before_relaxation": {"space_group": "Fm-3m", "cell": {"a": 5.88}, "sites": [["Ni", "8c", 0.25, 0.25, 0.25], ["Ti", "4a", 0, 0, 0], ["Ga", "4b", 0.5, 0.5, 0.5]]}}, "measured": ["Measured at an unlisted temperature: a = 5.880 Å (Dopovidi Akademii Nauk Ukrains'koi RSR, page 1329, 1962; COD 1522461). The relaxed volume is 5.1% larger."], "notes_on_the_results": {"notes": ["Relaxed Ni₂TiGa: space group Fm-3m, 4 atoms in the primitive cell, 13.35 Å³ per atom, 7.30 g/cm³", "Neighbours: Ni has 4 Ti at 2.59 Å, 4 Ga at 2.59 Å and 6 Ni at 2.99 Å. Ti has 8 Ni at 2.59 Å and 6 Ga at 2.99 Å. Ga has 8 Ni at 2.59 Å and 6 Ti at 2.99 Å.", "Formation energy: −0.465 eV per atom, from ferromagnetic fcc Ni (space group Fm-3m), hcp Ti (space group P6_3/mmc) and α-Ga (space group Cmce).", "Magnetism: no moments. No lower state came from starting with parallel or opposed spins.", "Band gap (BLYP): none, so it is a metal. The density of states at the Fermi level, averaged over about 0.1 eV, is 0.95 per eV per atom."]}, "run_times": {"this_calculation": ["BLYP single point, 16 runs: from 3 s (4 atoms, 6×6×6 k-mesh, spin-polarised) to 12 s (8 atoms, 432 k-points, spin-polarised, light settings) on 4 vCPUs, summing to 93 s.", "BLYP relaxation, 2 runs (4 atoms): 4 s (9×9×9 k-mesh, 6 steps) and 8 s (16×16×16 k-mesh, 4 steps) on 4 vCPUs.", "BLYP single point with band energies (4 atoms, 9×9×9 k-mesh, bands at 145 k-points): 6 s on 4 vCPUs (Intel Xeon).", "Together these used 7.4 vCPU-minutes."]}}